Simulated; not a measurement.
{"formula": "W2FeB2", "space_group": "P4/mbm", "property": "magnetocrystalline anisotropy and orbital moments", "method": {"name": "r²SCAN with spin–orbit coupling, in the projected form, by second variation, summed by tetrahedra, without the spins' canting", "program": "dft", "known_error": "On 20 ferromagnetic metals in our tests, given their measured structures and orders, it had the measured easy direction for 16 and the anisotropy constant within a factor of two for 10, but another order can reverse its sign. r²SCAN has no unique form for spins that can tilt. On 60 random magnets with small cells, in the DFT code but with smearing, older PAW data and coarser k-meshes, the spin–orbit part in its multicollinear form, which we trust less, differed from the projected form's by a median of 21%, and had the other sign for 6."}, "notes": ["In the calculated order, spins are opposed in all of the Fe–Fe pairs at 3.14 Å and in none at 4.09 Å. The real crystal's pattern can be another.", "With so heavy an element, second variation can be a third off a self-consistent result.", "The anisotropy is for 0 K, and includes the dipolar energy. We haven't tested the orbital moments against measurements.", "The remaining notes are on the crystal's structure and ground state.", "r²SCAN can give a metal moments that are too large, or that the real one lacks, and can choose the wrong order."], "values": {"anisotropy_constant_MJ_per_m3": 1.47, "anisotropy_energy_meV_per_magnetic_atom": 0.48, "easy_axis": "c", "direction_is_clear_of_the_k_point_error": true, "orbital_moments_μB": {"spins along c": {"Fe": 0.126}, "spins along a": {"Fe": 0.118}}}, "structure": {"cell": {"a": 5.787, "c": 3.141}, "sites": [["W", "4g", 0.178, 0.678, 0], ["Fe", "2b", 0, 0, 0.5], ["B", "4h", 0.3883, 0.8883, 0.5]], "relaxed_in": "r²SCAN", "starting_structure": "a calculated one from the Materials Project"}, "ground_state": {"method": "r²SCAN", "program": "dft", "energy_above_hull_meV_per_atom": 0, "magnetic_order": "antiferromagnetic"}, "notes_on_the_results": {"notes": ["Spin–orbit coupling is added to the collinear state by second variation. In r²SCAN the spin moments within atomic spheres are Fe ±2.39 μB.", "The easy axis is c. Spins at right angles to it, along a, cost 0.48 meV per magnetic atom more, so K = 1.47 MJ/m³, to within about 0.12 from the k-points and how they are summed.", "In meV per magnetic atom, the energy along a less that along c is made of +0.47 from spin–orbit coupling in second variation with smearing, +0.05 from removing the smearing and −0.04 from the dipolar fields between the atoms (without a sample's shape). Half the change in each element's spin–orbit energy is W +0.18, Fe +0.19, B +0.00. That splits what two elements cause together equally between them, and would add up to the first part if second order were exact.", "Orbital moments are means over a site's atoms, projected on orthogonalised (Löwdin) atomic orbitals, in second variation, and positive where parallel to the atom's spin.", "The dipolar part is summed over the spin density of the run without spin–orbit coupling. It leaves out each atom's field on itself, taking an atom to be all the points that lie nearest to it.", "In its projected form, r²SCAN sees the spin density only along the direction that is being tested, so a tilt of the spins away from that direction has no exchange field. Symmetry lets the spins cant when they lie along some of these directions. The projected form leaves out the energy of that canting, which can exceed the whole anisotropy, and reverse its sign.", "The finest k-mesh has 5,832 points. The directions' energies are summed on it by tetrahedra, which have no smearing but converge more slowly with the k-mesh. The density, the spin and orbital moments and the elements' shares have a Gaussian smearing of 0.1 eV. The PAW data and the cutoff, of 561 eV, are the defaults of the DFT code."]}, "run_times": {"this_property": ["r²SCAN single point (20 atoms, 216 k-points, spin-polarised): 51 s on 8 vCPUs (Intel Xeon).", "NumPy and SciPy, dipolar sum over the spin density: 15 s on 8 vCPUs (Intel Xeon).", "r²SCAN single point with force-theorem magnetic anisotropy, continued from the converged state, 2 runs (20 atoms, 216 k-points, spin-polarised): 7.5 min (1,728-point k-mesh for the non-self-consistent bands) and 15 min (5,832-point k-mesh for the non-self-consistent bands) on 8 vCPUs (Intel Xeon).", "Together these used 3.2 vCPU-hours."]}}